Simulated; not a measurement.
{"material": "amorphous Al₃₆Si₃₄Y₃₀ oxynitride with 11% N", "nominal_atomic_percent": {"Al": 13.94, "N": 6.74, "O": 54.54, "Si": 13.16, "Y": 11.61}, "how_its_cells_were_made": "The learned potential PET-MAD-S 1.6 cooled 6 melts of about 99 atoms (starting temperature 3800 to 4400 K) at 83 to 97 K/ps, with its pressure corrected to DFT's, to 45% of their starting temperature, and then to 300 K in a few ps. VASP, in r²SCAN+rVV10 without spin, then relaxed each glass's atoms and volume at 0 K. Springs kept the hot anions from pairing. So fast a quench leaves more disorder than a real glass has, and the composition may really crystallise or unmix.", "cell": "Number 4 of 6. One cell's values scatter about the glass's.", "atoms_in_the_cell": {"Al": 13, "N": 7, "O": 53, "Si": 13, "Y": 12}, "structure": {"method": "A learned potential's quench, last relaxed in r²SCAN+rVV10 by our DFT code.", "cubic_cell_side_angstrom": 10.973, "positions_angstrom": {"Al": [[0.9, 6.68, 2.78], [7.68, 2.52, 6.33], [8.45, 7.01, 0.57], [5.74, 10.23, 2.88], [1.24, 9.96, 4.56], [10.69, 3.41, 7.37], [0.55, 6.34, 7.3], [6.35, 2.75, 9.37], [6.18, 9.15, 6.55], [10.09, 7.57, 4.86], [2.26, 1.49, 3.25], [7.53, 0.88, 3.85], [10.25, 2.85, 10.41]], "N": [[0.64, 2.73, 0.72], [1.32, 7.98, 1.54], [0.86, 8.16, 4.42], [5.6, 9.46, 4.82], [0.87, 2.12, 6.7], [0.55, 10.18, 0.13], [8.63, 5.33, 1.21]], "O": [[3.13, 1.9, 4.7], [7.63, 7.18, 10.01], [8.91, 8.71, 4.37], [7.55, 10.3, 2.88], [2.51, 4.48, 9.75], [3.63, 7.45, 4.76], [10.1, 6.46, 3.35], [6.54, 3.6, 1.58], [4.98, 8.19, 7.47], [10.31, 3.76, 9.0], [4.67, 5.71, 8.83], [1.79, 5.78, 4.19], [2.12, 6.93, 6.65], [1.07, 5.32, 1.59], [3.01, 0.27, 7.05], [9.92, 9.55, 2.09], [7.19, 4.08, 10.08], [3.52, 4.25, 7.13], [1.12, 0.07, 8.64], [7.95, 0.88, 5.6], [8.87, 2.72, 0.58], [3.9, 0.28, 10.24], [7.82, 7.93, 1.92], [0.56, 10.57, 6.08], [0.79, 0.4, 3.55], [9.33, 3.03, 6.3], [9.67, 9.89, 8.93], [5.3, 4.83, 3.45], [7.99, 4.98, 3.9], [9.98, 7.8, 0.1], [0.4, 6.86, 8.94], [1.51, 3.1, 3.24], [5.93, 9.67, 9.77], [5.43, 10.57, 1.2], [10.03, 1.11, 10.05], [0.56, 4.75, 6.66], [10.21, 3.94, 2.88], [6.54, 3.2, 5.22], [3.34, 8.22, 10.23], [9.08, 1.41, 3.27], [4.31, 9.01, 2.65], [4.59, 3.03, 9.3], [10.12, 7.12, 6.54], [7.71, 8.97, 7.36], [6.49, 1.17, 10.21], [2.99, 10.02, 4.61], [5.22, 5.91, 0.94], [2.79, 0.85, 1.74], [5.66, 10.73, 7.31], [5.8, 0.91, 3.61], [6.27, 5.78, 5.71], [3.9, 3.65, 1.46], [7.11, 2.16, 7.91]], "Si": [[9.15, 5.17, 2.81], [5.2, 4.54, 1.82], [10.85, 10.74, 9.66], [1.43, 0.6, 7.11], [3.78, 4.34, 8.75], [7.8, 3.95, 0.6], [0.64, 3.79, 2.03], [5.48, 10.96, 10.66], [2.04, 7.13, 5.05], [4.15, 8.91, 4.26], [10.94, 8.81, 0.95], [8.53, 9.02, 2.84], [6.52, 4.71, 4.54]], "Y": [[2.95, 2.4, 0.11], [10.2, 1.3, 5.16], [7.56, 10.9, 8.45], [10.28, 0.92, 1.54], [4.51, 6.29, 6.68], [1.73, 6.49, 10.59], [3.87, 9.8, 8.5], [2.11, 3.7, 5.44], [9.19, 7.81, 8.57], [2.9, 9.72, 0.98], [5.46, 7.2, 10.23], [4.72, 0.74, 5.53]]}}, "density": {"method": "The volume that VASP's r²SCAN+rVV10 gave after the learned potential's quench.", "known_error": "It was 4% from the measured density (root mean square) in 45 oxide glasses and dense films.", "g_per_cm3": 3.43}, "thermal_conductivity": {"method": "Calculated by the harmonic theory of Allen and Feldman, in r²SCAN+rVV10 without spin, by our plane-wave PAW DFT code. That relaxed the cell's atoms again at its volume, to 0.003 eV/Å, and found its force constants by perturbation theory, at 500 eV and Γ. They were interpolated to 4×4×4 wavevectors, with the long-ranged forces of the Born charges. A mode's diffusivity sums its couplings to the others by the heat flux, and we gave that sum's delta function a Gaussian's standard deviation of 1.4 meV, which is four spacings of the lower half of the modes. The modes have Bose–Einstein statistics, and the structure is frozen at every temperature. Anharmonicity, the long free paths of sound waves, any electrons' heat and a film's interfaces are left out.", "known_error": "It usually reads low, and it failed its check on films. For about 55 bulk oxide glasses at room temperature, it gave a median 0.8 of the measured value, and 0.65 to 1.1 for eight in ten. About a quarter of those were measured as diffusivities, which we multiplied by our own heat capacities. For 19 oxide and nitride films the median was 0.8 too, but that range was 0.5 to 1.6, and it predicted the changes between one laboratory's films no better than assuming none. In–Zn and In–Ga–Zn oxides read 0.45 to 0.75, and no oxide of Hf or Zr could be checked. Other temperatures are nearly unchecked, and the cold values can be much lower still, as Si₃N₄'s was at 100 K.", "at_300_k_w_per_m_k": 0.807, "along_x_y_and_z_at_300_k_w_per_m_k": [0.725, 0.794, 0.902], "by_temperature_w_per_m_k": {"100 K": 0.4, "150 K": 0.559, "200 K": 0.67, "250 K": 0.749, "300 K": 0.807, "400 K": 0.883, "500 K": 0.929, "600 K": 0.957}}, "dielectric_response": {"method": "Perturbation theory in r²SCAN+rVV10 by our DFT code, on a shifted 2×2×2 mesh, with the ions' part from the harmonic modes at Γ. One soft mode can dominate that part in a cell.", "known_error": "These weren't themselves checked against measurements. In 356 oxide cells both constants were a median 2% above those of a method in VASP, whose static constant erred by about 25% against measured oxides. That one was 1.6 to 1.8 times too high for five of nine films with much La or Zr, and only 0.4 to 0.6 of the four highest measured constants, those of Nb₂O₅, SrTa₂O₆, LaLuO₃ and a bismuth borate.", "electronic_dielectric_constant": 2.98, "static_dielectric_constant": 8.43, "mean_born_charges_e": {"Al": 2.62, "N": -2.19, "O": -1.92, "Si": 3.1, "Y": 3.56}}, "run_times": ["r²SCAN+rVV10 relaxation, perturbation theory with a field and Allen–Feldman sums in our DFT code (98 atoms): 429 s on 16 vCPUs (AMD EPYC)."]}